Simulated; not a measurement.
{"formula": "C12H8FeMoN2O4", "space_group": "P2_1/m", "property": "relaxed structure and formation energy", "method": {"name": "r²SCAN+rVV10", "program": "dft", "known_error": "On molecular and organic crystals with hydrogen in our tests, none with a Hubbard U, it put 14 formation energies 0.1 eV per atom below their measured enthalpies, and made volumes 5% too small, on average. Its competing phases and elements may have used any of our builds. Put on one zero, their energies agreed within 0.13 meV per atom in nine of ten, but about one magnetic run in fifty ended in another state."}, "notes": ["The hull is built from a list of measured and predicted phases of these elements, in the same method. Most of those were relaxed by a learned potential and then loosely by DFT, which in a few left the potential's cell as it was.", "In our tests the cohesive energies of 22 transition metals missed by 0.4 eV per atom on average, and a compound carries its elements' errors in proportion.", "The formation energy leaves out zero-point energy, which matters with so much hydrogen.", "An organic compound can lie far above the hull and still keep, since its bonds change only over high barriers.", "The groups are judged by their atoms' distances, and leave out bonds to metals.", "A label such as N1 counts that element's sites, in the structure's order.", "Our list of phases has no other structure of this formula, so none was compared.", "Without a U, the gap in r²SCAN+rVV10 of a compound with moments on an open d shell can be several times too narrow.", "r²SCAN+rVV10 can choose the wrong magnetic order, or give one to a crystal that really has none."], "caution": "Some of these results are doubtful; see the notes after them.", "values": {"formation_energy_eV_per_atom": -0.393, "energy_above_hull_meV_per_atom": 173, "cohesive_energy_eV_per_atom": 5.5, "band_gap_eV": 0.58, "gap_is_direct": false, "least_direct_gap_eV": 0.62, "density_g_per_cm3": 2.3, "volume_Å3_per_atom": 10.2, "magnetic_order": "ferromagnetic", "kind_of_order_is_decided_in_this_method": false, "net_moment_μB_per_formula_unit": 4.0, "covalent_groups_of_non_metals_per_formula_unit": {"C12H8N2": 1}, "dimensions_of_bonding": 1, "is_polar": false, "nearest_neighbours_Å": {"H–C": 1.08, "N–C": 1.33, "C–C": 1.36, "Mo–O": 1.72, "Fe–O": 1.95}, "neighbours": {"N1 and N2": "2 C at 1.33 to 1.36 Å (118° apart) and 1 Fe at 2.09 to 2.11 Å", "H1, H2, H3, H4, H5, H6, H7 and H8": "1 C at 1.08 to 1.09 Å", "Fe": "3 O (1 at 1.95 and 2 at 1.98 Å) and 2 N at 2.09 and 2.11 Å [FeO₃N₂ trigonal bipyramid]", "Mo": "4 O (1 at 1.72 and 3 at 1.79 Å) [MoO₄ tetrahedron]", "C1 and C12": "1 N at 1.36 Å and 2 C at 1.41 to 1.42 Å", "C2 and C4": "1 H at 1.08 to 1.09 Å, 1 N at 1.33 Å and 1 C at 1.39 to 1.40 Å (N–C–C 123°)", "C3, C5, C6, C7, C10 and C11": "1 H at 1.08 to 1.09 Å and 2 C at 1.36 to 1.43 Å (C–C–C 119 to 121°)", "C8 and C9": "3 C at 1.40 to 1.43 Å", "O1": "1 Mo at 1.72 Å", "O2 and O3": "1 Mo at 1.79 Å and 1 Fe at 1.95 to 1.98 Å (Mo–O–Fe 158 to 173°)"}, "shortest_distances_of_other_pairs_Å": {"Fe–Mo": 3.7}, "lowest_mixture_of_other_formulas": [{"formula": "C", "share_of_atoms": 0.411}, {"formula": "(NH4)2MoO4", "space_group": "P2_1/c", "share_of_atoms": 0.357, "formation_energy_eV_per_atom": -1.036, "structure_is_from": "the Materials Project"}, {"formula": "CH4", "space_group": "I-43m", "share_of_atoms": 0.089, "formation_energy_eV_per_atom": -0.258, "structure_is_from": "the Materials Project"}, {"formula": "Fe3O4", "space_group": "Fd-3m", "share_of_atoms": 0.083, "formation_energy_eV_per_atom": -1.677, "structure_is_from": "the Materials Project"}, {"formula": "MoN2H2", "space_group": "R3m", "share_of_atoms": 0.059, "formation_energy_eV_per_atom": -0.564, "structure_is_from": "our own calculations"}], "energy_above_that_mixture_meV_per_atom": 173}, "structure": {"cell": {"a": 8.791, "b": 6.303, "c": 10.484, "beta": 100.61}, "sites": [["N", "2e", 0.0682, 0.25, 0.3885], ["N", "2e", 0.1436, 0.25, 0.1556], ["H", "2e", 0.1225, 0.25, 0.8341], ["H", "2e", 0.1308, 0.25, 0.5874], ["H", "2e", 0.3087, 0.25, 0.0387], ["H", "2e", 0.5566, 0.25, 0.1925], ["H", "2e", 0.6261, 0.25, 0.9759], ["H", "2e", 0.6403, 0.25, 0.4366], ["H", "2e", 0.8356, 0.25, 0.8389], ["H", "2e", 0.8593, 0.25, 0.6262], ["Fe", "2e", 0.2885, 0.25, 0.34], ["Mo", "2e", 0.4975, 0.25, 0.6831], ["C", "2e", -0.0096, 0.25, 0.1597], ["C", "2e", 0.0332, 0.25, 0.5071], ["C", "2e", 0.0782, 0.25, 0.924], ["C", "2e", 0.1856, 0.25, 0.0402], ["C", "2e", 0.6768, 0.25, 0.1818], ["C", "2e", 0.7158, 0.25, 0.0622], ["C", "2e", 0.7598, 0.25, 0.4231], ["C", "2e", 0.7926, 0.25, 0.2969], ["C", "2e", 0.874, 0.25, 0.0477], ["C", "2e", 0.881, 0.25, 0.5278], ["C", "2e", 0.9222, 0.25, 0.9272], ["C", "2e", 0.9499, 0.25, 0.2847], ["O", "2e", 0.3747, 0.25, 0.7929], ["O", "2e", 0.3854, 0.25, 0.5227], ["O", "4f", 0.3837, 0.5169, 0.2946]], "relaxed_in": "r²SCAN+rVV10", "before_relaxation": {"source": "a measured one from the Crystallography Open Database", "space_group": "P2_1/m", "cell": {"a": 8.873, "b": 6.567, "c": 10.629, "beta": 100.44}, "sites": [["N", "2e", 0.0842, 0.25, 0.365], ["N", "2e", 0.1595, 0.25, 0.1304], ["H", "2e", 0.1205, 0.25, 0.8236], ["H", "2e", 0.1289, 0.25, 0.5525], ["H", "2e", 0.2998, 0.25, 0.0086], ["H", "2e", 0.5953, 0.25, 0.1699], ["H", "2e", 0.6572, 0.25, 0.9727], ["H", "2e", 0.6796, 0.25, 0.4126], ["H", "2e", 0.8635, 0.25, 0.8332], ["H", "2e", 0.8782, 0.25, 0.5844], ["Fe", "2e", 0.3093, 0.25, 0.3185], ["Mo", "2e", 0.5067, 0.25, 0.6672], ["C", "2e", 0.0077, 0.25, 0.1361], ["C", "2e", 0.0498, 0.25, 0.4819], ["C", "2e", 0.0889, 0.25, 0.9024], ["C", "2e", 0.1965, 0.25, 0.0146], ["C", "2e", 0.6979, 0.25, 0.1619], ["C", "2e", 0.7347, 0.25, 0.0446], ["C", "2e", 0.7805, 0.25, 0.3997], ["C", "2e", 0.8128, 0.25, 0.2733], ["C", "2e", 0.8922, 0.25, 0.0289], ["C", "2e", 0.8985, 0.25, 0.5016], ["C", "2e", 0.9368, 0.25, 0.9078], ["C", "2e", 0.9679, 0.25, 0.2622], ["O", "2e", 0.3567, 0.25, 0.7478], ["O", "2e", 0.4329, 0.25, 0.5032], ["O", "4f", 0.3794, 0.5295, 0.2894]]}}, "measured": ["Measured at an unlisted temperature: a = 8.873 Å, b = 6.567 Å, c = 10.629 Å and β = 100.44° (Zhang et al., Acta Crystallographica E, 2004; COD 2203972). The relaxed volume is 6.3% smaller. In the measured cell, the relaxed fractional coordinates put the farthest atom 0.50 Å from its measured place."], "notes_on_the_results": {"notes": ["DFT reaches this structure both by itself and after a learned potential has taken the relaxation's first steps. No distortion of lower symmetry was looked for, except any that an order of spins or orbitals brings, so the crystal may be unstable against one.", "The crystal's relaxation moved far from the starting structure.", "Its volume ends 6% smaller than in the measured structure from which it began. The calculation leaves out thermal and zero-point expansion.", "Through its 2 N and 3 O, Fe shares corners with 3 Mo. Through its 4 O, Mo shares corners with 3 Fe. That count leaves out C.", "The strongest bonds, judged by their lengths, form chains, and the shortest contact between those is H–H at 2.28 Å. Between atoms other than H it is C–O at 3.16 Å.", "The formation energy is relative to N₂ molecules, H₂ molecules, ferromagnetic bcc Fe, bcc Mo, graphite and O₂ molecules.", "The magnetic order is undecided, since the lowest states are too close to rank with confidence.", "The band gap is indirect, from the zone-boundary point k = (0, 0, 0.5) to a point near k = (0, 0.33, 0). Both edges of the gap belong to the minority spin. The least direct gap within one spin lies at Γ. Here k is in the reciprocal axes of the conventional cell."]}, "run_times": {"relaxation_and_ground_state": ["The learned potential PET-OMat, first guess at the structure, which DFT may not use (56 atoms): 18 s on 4 vCPUs (Intel Xeon).", "r²SCAN+rVV10 single point, 17 runs: from 11 s (56 atoms, 36 k-points, light settings) to 53 s (56 atoms, 96 k-points, spin-polarised) on 16 vCPUs (AMD EPYC), summing to 8.8 min.", "r²SCAN+rVV10 relaxation, 7 runs (spin-polarised): from 32 s (56 atoms, 36 k-points, 2 steps) to 72 s (112 atoms, 36 k-points, 2 steps) on 16 vCPUs (AMD EPYC), summing to 6.1 min.", "r²SCAN+rVV10 single point with band energies, 2 runs (56 atoms, 72 k-points, spin-polarised): 40 s (bands at 20 k-points) and 73 s (bands at 99 k-points) on 16 vCPUs (AMD EPYC).", "Together these used 4.5 vCPU-hours."]}}